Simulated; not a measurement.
{"series": "Crystals of Zr with 4 ligands bound by 2 O", "what_changes": "the ligands, or the crystal's form", "about": "These values are gathered from the members' own records, and the series may have further members that aren't given here. A pair of members is compared in the methods that have both. The methods disagree on it if two put it in opposite orders, each by more than any stated margin, and it's otherwise too close to tell if one is within that margin. Signs are counted likewise. A percentage is null where the mean size is within the margin. Agreement between methods doesn't show that they're right.", "quantities": [{"quantity": "the static energy of sublimation, in kJ/mol", "methods_and_checks": ["Plane-wave PAW DFT in VASP 6.6.1, at 520 eV, without spin–orbit coupling. rev-vdW-DF2 relaxed the crystal, with its cell and in its starting symmetry unless a mode at Γ proved clearly unstable, and the free molecule. r²SCAN-D4, r²SCAN+rVV10 and, in all but the dearest crystals, PBE0-D4 are single points on those structures. The compound is taken to stay this crystal and to evaporate whole: melting, other crystal forms, the loss of a ligand and decomposition weren't calculated, so a value doesn't show that it can be sublimed. In a check against measurements, rev-vdW-DF2 met our marks for enthalpies and temperatures, but missed our mark for changes between like compounds. They're mostly halides, carbonyls, cyclopentadienyls and β-diketonates, with no amide or alkoxide. Some vibrations, single points and gases' shapes were redone after its first scores. On 69 measured crystals the enthalpy's mean error was 13% in rev-vdW-DF2, 13% in r²SCAN-D4, 19% in r²SCAN+rVV10 and 11% in PBE0-D4, with biases of +8%, +3%, +17% and +3%. Part of that is the measurements', as two of one compound differ by 13% on average, in the 39 that have several. In rev-vdW-DF2 the change between 92 like pairs was off by 14 kJ/mol (81% of its mean size), with the right sign in 40 of the 53 changes of 10 kJ/mol or more. On 29, the kelvins at which a measured pressure is reached were off by 8%, 12%, 8% and 12%, in that order of methods, and the pressures by a mean 1.0, 1.6, 1.0 and 1.7 powers of ten. For the 16 metal-organics, hypothetical packings included, log10 of the calculated pressure over the measured one averaged +1.2, +1.9, +0.1 and +2.4, and 9 M(acac)3's entropies of sublimation were 12 to 20% too high, which r²SCAN+rVV10's high enthalpies offset. Hypothetical packings were off by 24% in 25 enthalpies and 15% in 6 temperatures, in rev-vdW-DF2. The worst temperature, ZrBr4's, was off by -44%."], "members": [{"member": "Zr(NO3)4 (NO3 is O=[N+]([O-])[O-]) in P2_1/c, hypothetical, packed as its analogue in COD 1537326", "rev-vdW-DF2": 83.4, "r²SCAN-D4": 83.2, "r²SCAN+rVV10": 102.7, "PBE0-D4": 74.2}, {"member": "Zr(thd)3(NO3) (thd is CC(C)(C)C(=O)C=C([O-])C(C)(C)C; NO3 is O=[N+]([O-])[O-]) in P-1, hypothetical, packed as its analogue in COD 2201842", "rev-vdW-DF2": 171.4, "r²SCAN-D4": 146.6, "r²SCAN+rVV10": 176.4, "PBE0-D4": 139.3}, {"member": "Zr(C8H13O3)4 (C8H13O3 is CC([O-])=CC(=O)OC(C)(C)C) in I4_1/a, COD 2201852", "note": "Free Zr(C8H13O3)4 has 3 modes under 15 cm⁻¹ in size. Unless it's only a group's turning, such a mode swings too far in the harmonic model, and each may overstate the pressure two to four times.", "rev-vdW-DF2": 198.4, "r²SCAN-D4": 176.1, "r²SCAN+rVV10": 207.5, "PBE0-D4": 166.9}, {"member": "Zr(C11H19O2)4 (C11H19O2 is CC(C)C(=O)C=C([O-])CC(C)(C)C) in C2/c, hypothetical, packed as its analogue in COD 7204843", "note": "Free Zr(C11H19O2)4 has 2 modes under 15 cm⁻¹ in size. Unless it's only a group's turning, such a mode swings too far in the harmonic model, and each may overstate the pressure two to four times.", "rev-vdW-DF2": 203.3, "r²SCAN-D4": 170.0, "r²SCAN+rVV10": 206.4, "PBE0-D4": 161.2}], "agreement": {"margin": 2.0, "all methods": {"on_each_member's_sign": {"agree": 4, "disagree": 0}, "on_each_pair's_order": {"agree": 5, "disagree": 1}}, "r²SCAN-D4 against rev-vdW-DF2": {"on_each_member's_sign": {"agree": 4, "disagree": 0}, "on_each_pair's_order": {"agree": 5, "disagree": 1}, "mean_difference": -20.2, "mean_absolute_difference_as_percent_of_the_mean_size": 12.3, "mean_absolute_difference_in_changes_between_members_as_percent_of_their_mean_size": 26.3}, "r²SCAN+rVV10 against rev-vdW-DF2": {"on_each_member's_sign": {"agree": 4, "disagree": 0}, "on_each_pair's_order": {"agree": 5, "disagree": 0, "too_close_to_tell": 1}, "mean_difference": 9.12, "mean_absolute_difference_as_percent_of_the_mean_size": 5.6, "mean_absolute_difference_in_changes_between_members_as_percent_of_their_mean_size": 13.6}, "PBE0-D4 against rev-vdW-DF2": {"on_each_member's_sign": {"agree": 4, "disagree": 0}, "on_each_pair's_order": {"agree": 5, "disagree": 1}, "mean_difference": -28.7, "mean_absolute_difference_as_percent_of_the_mean_size": 17.5, "mean_absolute_difference_in_changes_between_members_as_percent_of_their_mean_size": 25.7}}}, {"quantity": "the temperature at which the crystal's vapour pressure is 133 Pa, in K", "methods_and_checks": ["Plane-wave PAW DFT in VASP 6.6.1, at 520 eV, without spin–orbit coupling. rev-vdW-DF2 relaxed the crystal, with its cell and in its starting symmetry unless a mode at Γ proved clearly unstable, and the free molecule. r²SCAN-D4, r²SCAN+rVV10 and, in all but the dearest crystals, PBE0-D4 are single points on those structures. The compound is taken to stay this crystal and to evaporate whole: melting, other crystal forms, the loss of a ligand and decomposition weren't calculated, so a value doesn't show that it can be sublimed. Every method shares rev-vdW-DF2's harmonic vibrations. The crystal has no thermal expansion or disorder, which overstates the entropy of sublimation and the pressure. The gas is ideal, with one conformer and any mirror image. Above its melting point the real pressure is the liquid's, which is lower. In a check against measurements, rev-vdW-DF2 met our marks for enthalpies and temperatures, but missed our mark for changes between like compounds. They're mostly halides, carbonyls, cyclopentadienyls and β-diketonates, with no amide or alkoxide. Some vibrations, single points and gases' shapes were redone after its first scores. On 69 measured crystals the enthalpy's mean error was 13% in rev-vdW-DF2, 13% in r²SCAN-D4, 19% in r²SCAN+rVV10 and 11% in PBE0-D4, with biases of +8%, +3%, +17% and +3%. Part of that is the measurements', as two of one compound differ by 13% on average, in the 39 that have several. In rev-vdW-DF2 the change between 92 like pairs was off by 14 kJ/mol (81% of its mean size), with the right sign in 40 of the 53 changes of 10 kJ/mol or more. On 29, the kelvins at which a measured pressure is reached were off by 8%, 12%, 8% and 12%, in that order of methods, and the pressures by a mean 1.0, 1.6, 1.0 and 1.7 powers of ten. For the 16 metal-organics, hypothetical packings included, log10 of the calculated pressure over the measured one averaged +1.2, +1.9, +0.1 and +2.4, and 9 M(acac)3's entropies of sublimation were 12 to 20% too high, which r²SCAN+rVV10's high enthalpies offset. Hypothetical packings were off by 24% in 25 enthalpies and 15% in 6 temperatures, in rev-vdW-DF2. The worst temperature, ZrBr4's, was off by -44%."], "members": [{"member": "Zr(NO3)4 (NO3 is O=[N+]([O-])[O-]) in P2_1/c, hypothetical, packed as its analogue in COD 1537326", "rev-vdW-DF2": 291.0, "r²SCAN-D4": 290.0, "r²SCAN+rVV10": 364.0, "PBE0-D4": 257.0}, {"member": "Zr(C8H13O3)4 (C8H13O3 is CC([O-])=CC(=O)OC(C)(C)C) in I4_1/a, COD 2201852", "note": "Free Zr(C8H13O3)4 has 3 modes under 15 cm⁻¹ in size. Unless it's only a group's turning, such a mode swings too far in the harmonic model, and each may overstate the pressure two to four times.", "rev-vdW-DF2": 520.0, "r²SCAN-D4": 459.0, "r²SCAN+rVV10": 545.0, "PBE0-D4": 435.0}, {"member": "Zr(C11H19O2)4 (C11H19O2 is CC(C)C(=O)C=C([O-])CC(C)(C)C) in C2/c, hypothetical, packed as its analogue in COD 7204843", "note": "Free Zr(C11H19O2)4 has 2 modes under 15 cm⁻¹ in size. Unless it's only a group's turning, such a mode swings too far in the harmonic model, and each may overstate the pressure two to four times.", "rev-vdW-DF2": 528.0, "r²SCAN-D4": 439.0, "r²SCAN+rVV10": 536.0, "PBE0-D4": 416.0}], "agreement": {"margin": 5.0, "all methods": {"on_each_member's_sign": {"agree": 3, "disagree": 0}, "on_each_pair's_order": {"agree": 2, "disagree": 1}}, "r²SCAN-D4 against rev-vdW-DF2": {"on_each_member's_sign": {"agree": 3, "disagree": 0}, "on_each_pair's_order": {"agree": 2, "disagree": 1}, "mean_difference": -50.3, "mean_absolute_difference_as_percent_of_the_mean_size": 11.3, "mean_absolute_difference_in_changes_between_members_as_percent_of_their_mean_size": 37.1}, "r²SCAN+rVV10 against rev-vdW-DF2": {"on_each_member's_sign": {"agree": 3, "disagree": 0}, "on_each_pair's_order": {"agree": 2, "disagree": 1}, "mean_difference": 35.3, "mean_absolute_difference_as_percent_of_the_mean_size": 7.9, "mean_absolute_difference_in_changes_between_members_as_percent_of_their_mean_size": 27.4}, "PBE0-D4 against rev-vdW-DF2": {"on_each_member's_sign": {"agree": 3, "disagree": 0}, "on_each_pair's_order": {"agree": 2, "disagree": 1}, "mean_difference": -77.0, "mean_absolute_difference_as_percent_of_the_mean_size": 17.3, "mean_absolute_difference_in_changes_between_members_as_percent_of_their_mean_size": 32.9}}}]}